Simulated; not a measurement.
{"formula": "Ba2Ca2BiSbO", "space_group": "I4mm", "property": "phonon spectrum", "method": {"name": "harmonic phonons by finite displacements in r²SCAN+rVV10", "program": "The DFT code for the forces and phonopy 4.13 for the interpolation, with our own scripts for the force constants and sums", "known_error": "In our tests of r²SCAN on insulators without moments, the highest optical frequency at Γ, without any longitudinal shift, was typically 1.3% from the measured one (91 crystals) and the entropy at 298 K 1.2% (62), with nine in ten within about 6 and 4%, but one soft polar mode was 30% too low."}, "notes": ["The force constants are from frozen waves at 4 distinct wavevectors, on a superlattice that is at least 9 Å across.", "The LO–TO splitting is from Born charges and ε∞ found by perturbation theory with r²SCAN.", "The optical frequencies at Γ are without the shift of the longitudinal modes.", "On a superlattice under 10 Å across the displacements may be off by 5% or more, since it has few of the long waves on which they rest.", "The sums over the modes are given whether or not the crystal survives to each temperature, and leave out anharmonicity and thermal expansion.", "An instability between the calculated wavevectors could be missed, as could a weak one to a uniform strain.", "The Debye temperature is that of a Debye spectrum with the same mean frequency, and can lie far from the usual one, which rests on the sound waves.", "The dispersion's lines are in the reciprocal axes of the conventional cell, and run from Γ up to the wave that doubles the primitive cell. A point with * is interpolated, which is least sure for the lowest branches, and can make a real mode imaginary. At ζ = 0 the longitudinal modes have their shift for that direction. On a superlattice under 10 Å across, a low mode with * can be off by half or more, as one was in our test of HfVGe.", "Wavevectors q are in the reciprocal axes of the conventional cell.", "The vibrations are calculated without spin–orbit coupling, which can shift them with such heavy atoms.", "The remaining notes are on the crystal's structure and ground state.", "The ground state's two gaps alone don't show whether spin–orbit coupling has inverted the bands.", "Without spin–orbit coupling, the gap in r²SCAN+rVV10 of a compound of Pb, Bi or Po can be far wider than the real one, as it is in PbTe and Bi₂Te₃.", "With spin–orbit coupling a gap in r²SCAN+rVV10 is usually too narrow, unless the bands are inverted, so it needn't be nearer the real one than the gap without."], "values": {"has_imaginary_modes": false, "highest_frequency_cm-1": 334, "optical_frequencies_at_gamma_cm-1": [57, 57, 72, 88, 96, 96, 101, 107, 107, 123, 123, 149, 159, 193, 193, 254, 254, 294], "highest_longitudinal_frequency_at_gamma_cm-1": 330, "frequencies_at_zone_boundary_cm-1": {"q = (0, 0, 1)": [26, 26, 50, 50, 57, 70, 89, 98, 98, 106, 106, 121, 123, 123, 146, 159, 193, 193, 255, 255, 325], "q = (1/2, 0, 1/2)": [56, 60, 68, 74, 78, 79, 83, 84, 96, 101, 107, 111, 155, 163, 175, 182, 191, 208, 237, 238, 334], "q = (1/2, 1/2, 0)": [60, 61, 63, 66, 75, 77, 79, 95, 96, 100, 101, 112, 113, 115, 175, 175, 226, 246, 268, 306, 307]}, "dispersion_cm-1": {"(ζ, 0, 0)": {"ζ = 0": [0, 0, 0, 57, 57, 72, 88, 96, 101, 103, 107, 107, 123, 146, 149, 159, 193, 198, 254, 294, 294], "ζ = 1/4*": [37, 48, 54, 63, 66, 74, 81, 93, 96, 102, 104, 118, 139, 154, 161, 169, 190, 204, 246, 270, 315], "ζ = 1/2*": [56, 61, 68, 74, 78, 80, 83, 84, 96, 102, 107, 111, 155, 163, 175, 182, 191, 208, 237, 238, 334], "ζ = 3/4*": [48, 51, 53, 63, 68, 75, 78, 92, 94, 103, 110, 113, 138, 153, 157, 169, 191, 204, 247, 277, 306], "ζ = 1": [26, 26, 50, 50, 57, 70, 89, 98, 98, 106, 106, 121, 123, 123, 146, 159, 193, 193, 255, 255, 325]}, "(ζ, ζ, 0)": {"ζ = 0": [0, 0, 0, 57, 57, 72, 88, 96, 101, 103, 107, 107, 123, 146, 149, 159, 193, 198, 254, 294, 294], "ζ = 1/8*": [26, 27, 49, 59, 61, 78, 80, 97, 98, 102, 106, 115, 122, 153, 159, 162, 187, 208, 258, 281, 299], "ζ = 1/4*": [46, 49, 62, 69, 73, 81, 83, 95, 99, 100, 105, 109, 117, 163, 164, 168, 198, 232, 254, 275, 307], "ζ = 3/8*": [57, 60, 63, 71, 75, 78, 81, 95, 99, 100, 103, 110, 110, 130, 173, 173, 232, 232, 256, 296, 309], "ζ = 1/2": [60, 61, 63, 66, 75, 77, 79, 95, 96, 100, 101, 112, 113, 115, 175, 175, 226, 246, 268, 306, 307]}, "(0, 0, ζ)": {"ζ = 0": [0, 0, 0, 57, 57, 88, 92, 96, 96, 107, 107, 119, 123, 123, 149, 159, 193, 193, 254, 254, 330], "ζ = 1/4*": [9, 9, 18, 56, 56, 86, 91, 97, 97, 107, 107, 119, 123, 123, 149, 159, 193, 193, 254, 254, 329], "ζ = 1/2*": [17, 17, 34, 54, 54, 82, 90, 97, 97, 106, 106, 120, 123, 123, 148, 159, 193, 193, 255, 255, 328], "ζ = 3/4*": [24, 24, 49, 51, 51, 75, 89, 98, 98, 106, 106, 121, 123, 123, 147, 159, 193, 193, 255, 255, 326], "ζ = 1": [26, 26, 50, 50, 57, 70, 89, 98, 98, 106, 106, 121, 123, 123, 146, 159, 193, 193, 255, 255, 325]}}, "density_of_states": {"bin_width_cm-1": 20, "percent_of_modes": [0, 1, 9, 18, 15, 15, 3, 6, 7, 4, 3, 4, 5, 2, 2, 3, 2]}, "mean_frequency_cm-1": 135, "mean_frequency_by_element_cm-1": {"Ba": 84, "Ca": 175, "Bi": 74, "Sb": 98, "O": 257}, "debye_temperature_of_the_mean_frequency_K": 260, "widest_gap_cm-1": 0, "zero_point_energy_meV_per_atom": 25.2, "vibrational_free_energy_meV_per_atom": {"50 K": 24, "100 K": 18, "200 K": -7, "298 K": -43, "600 K": -197, "1000 K": -462}, "vibrational_entropy_J_per_K_mol_atoms": {"50 K": 6.1, "100 K": 16.2, "200 K": 30.6, "298 K": 39.9, "600 K": 56.9, "1000 K": 69.6}, "isochoric_heat_capacity_J_per_K_mol_atoms": {"50 K": 10.7, "100 K": 18.1, "200 K": 22.7, "298 K": 23.8, "600 K": 24.7, "1000 K": 24.8}, "isochoric_specific_heat_at_298_K_J_per_g_K": 0.238, "mean_on_site_force_constant_N_per_m": {"Ba": 64, "Ca": 79, "Bi": 74, "Sb": 75, "O": 65}, "rms_displacement_along_one_axis_at_298_K_Å": {"Ba": 0.103, "Ca": 0.1, "Bi": 0.094, "Sb": 0.094, "O": 0.107}, "rms_displacement_along_one_axis_at_0_K_Å": {"Ba": 0.04, "Ca": 0.052, "Bi": 0.035, "Sb": 0.039, "O": 0.067}, "rms_displacement_by_axis_at_298_K_Å": {"Ba": {"c": 0.113, "perpendicular to c": 0.098}, "Ca": {"c": 0.1, "perpendicular to c": 0.1}, "Bi": {"c": 0.097, "perpendicular to c": 0.093}, "Sb": {"c": 0.097, "perpendicular to c": 0.092}, "O": {"c": 0.125, "perpendicular to c": 0.097}}}, "structure": {"cell": {"a": 4.908, "c": 17.73}, "sites": [["Ba", "2a", 0, 0, 0], ["Ba", "2a", 0, 0, 0.3293], ["Ca", "4b", 0, 0.5, 0.1623], ["Bi", "2a", 0, 0, 0.7914], ["Sb", "2a", 0, 0, 0.5368], ["O", "2a", 0, 0, 0.1616]], "relaxed_in": "r²SCAN+rVV10", "starting_structure": "a calculated one from the Open Quantum Materials Database"}, "ground_state": {"method": "r²SCAN+rVV10", "program": "dft", "energy_above_hull_meV_per_atom": 1, "magnetic_order": "none"}, "notes_on_the_results": {"notes": ["The zone's boundary is listed only where a wave doubles the cell. The softest mode there has 37% of its kinetic energy on Bi, 32% on Ba, 17% on Sb and 12% on Ca, and moves the atoms mostly perpendicular to c.", "The spectrum has no gap wider than 6 cm⁻¹."]}, "run_times": {"this_property": ["r²SCAN+rVV10 single point (7 atoms, 288 k-points): 23 s on 4 vCPUs (AMD EPYC).", "r²SCAN+rVV10 single point, 39 runs: from 14 s (7 atoms, 288 k-points) to 40 s (14 atoms, 144 k-points) on 16 vCPUs (AMD EPYC), summing to 17 min.", "r²SCAN DFPT permittivity and Born charges with their ground state (7 atoms, 243 k-points, further k-points of its own for the field's response): 44 s on 16 vCPUs (AMD EPYC).", "phonopy, phonon spectrum and thermal properties from given force constants (7 atoms): 1 s on 4 vCPUs (AMD EPYC).", "phonopy, phonon density of states from given force constants (7 atoms): 1 s on 4 vCPUs (AMD EPYC).", "phonopy, phonon dispersion from given force constants (7 atoms): 1 s on 4 vCPUs (AMD EPYC).", "Together these used 4.7 vCPU-hours."]}}